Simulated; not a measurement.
{"formula": "CoIrSb6", "space_group": "C2/m", "property": "Mössbauer parameters", "of": {"nucleus": "193Ir"}, "method": {"name": "r²SCAN", "program": "dft", "known_error": "These runs use's own PAW data, which differ from the ground state's."}, "notes": ["Spin–orbit coupling is left out, which can move the gradients at and beside Ir and Sb. In our tests it moved some heavy elements' by next to nothing, and Bi's in Bi₂Se₃ by over half.", "The remaining notes are on the crystal's structure and ground state.", "r²SCAN puts the magnetic metals Cr, Fe and Co too low in energy beside many of their compounds, so one that has been made can seem unstable, most of all where that element is among its competing phases.", "The ground state's two gaps alone don't show whether spin–orbit coupling has inverted the bands."], "caution": "The crystal's structure or ground state is in some doubt; see the notes after the results.", "values": {"sites": {"Ir": {"isomer_shift_mm_per_s": -0.36, "quadrupole_splitting_mm_per_s": -0.69, "Vzz_1e21_V_per_m2": -4.34, "asymmetry": 0.45, "Vzz_axis": "at 34° to its shortest bond (to Sb)"}}}, "structure": {"cell": {"a": 12.962, "b": 9.204, "c": 9.195, "beta": 134.78}, "sites": [["Co", "4e", 0.25, 0.25, 0], ["Ir", "4f", 0.25, 0.25, 0.5], ["Sb", "4i", 0.1526, 0, 0.3112], ["Sb", "4i", 0.1586, 0, 0.9919], ["Sb", "8j", 0.0064, 0.337, 0.6623], ["Sb", "8j", 0.163, 0.3442, 0.1572]], "relaxed_in": "r²SCAN", "starting_structure": "a calculated one from the Alexandria database"}, "ground_state": {"method": "r²SCAN", "program": "dft", "energy_above_hull_meV_per_atom": 7, "magnetic_order": "none"}, "notes_on_the_results": {"notes": ["The parameters are for atoms at rest. Velocities are for the γ ray of 73 keV. The splitting has the sign of eQVzz, for the ground level's tabulated quadrupole moment Q of +751 mb (Stone, IAEA, INDC(NDS)-0833, 2021).", "By Löwdin's projections in the DFT code, Ir's d orbitals hold 8.17 electrons, and dxy + dx²−y² − (dxz + dyz)/2 − dz² is −0.05, with z along the axis of Vzz. These counts move charge from anions to cations, so they compare only between sites with like neighbours, and to about 0.03 electron. A positive imbalance makes Vzz more positive, but uneven p orbitals, which aren't counted, often outweigh it.", "The isomer shift is against Ir metal, from the density at the nucleus by a straight line that is fitted to the measured shifts of 7 sites. So few sites make the known error itself unsure, and five of them are complex ions, which we calculated in salts of our own choice.", "The remaining notes are on the crystal's structure and ground state.", "In r²SCAN, a gap as narrow as this crystal's is often half the real one, or less."]}, "run_times": {"this_property": ["r²SCAN single point with electric field gradients (16 atoms, 105 k-points): 38 s on 4 vCPUs (Intel Xeon).", "r²SCAN single point (16 atoms, 105 k-points): 23 s on 16 vCPUs (Intel Xeon).", "Together these used 8.7 vCPU-minutes."]}}